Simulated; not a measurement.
{"series": "PtI* → Pt* + I*, on the clean faces of conductors", "what_changes": "the face", "about": "These values are gathered from the members' own records, and the series may have further members that aren't given here. A pair of members is compared in the methods that have both. The methods disagree on it if two put it in opposite orders, each by more than any stated margin, and it's otherwise too close to tell if one is within that margin. Signs are counted likewise. A percentage is null where the mean size is within the margin. Agreement between methods doesn't show that they're right.", "quantities": [{"quantity": "the reaction's energy, in eV", "methods_and_checks": ["Plane-wave PAW DFT. rev-vdW-DF2 made the structures and vibrations, from starts that learned potentials proposed, and r²SCAN+rVV10, optB88-vdW and RPBE are single points on those structures. optB88-vdW is close kin to rev-vdW-DF2, so their agreement shows little, and RPBE has no dispersion, so it binds large fragments too weakly. A star marks what is adsorbed. Each fragment is alone in its cell on a clean face, where a film that grows is crowded and rough. Energies are electronic, with no zero-point energy unless they say so. Against 9 binding energies of H, O and small molecules on Ru, Rh and Ir, derived from measurements, the mean absolute error was 0.33 eV (29% of the mean size) in rev-vdW-DF2, 0.49 (43%) in r²SCAN+rVV10, 0.33 (29%) in optB88-vdW and 0.29 (25%) in RPBE. In rev-vdW-DF2, all of them were too strong. RPBE's error is mostly that of NH₃ and two alkanes, which it binds too weakly or not at all. In rev-vdW-DF2, 7 differences between them of over 0.2 eV (0.61 on average) were 25% off, and 100% had the right sign. So rev-vdW-DF2 missed our pass mark (0.2 eV and 25%, with differences under 50% off and 85% right in sign). Trends between faces are barely tested. No measured case had a halogen, a precursor or a large ligand, or was on Mo or a compound. In all 26 whole reactions that were checked against tabulated enthalpies (of metal halides, carbonyls and RuO₄), all four methods put the way from the gaseous precursor to the film too far uphill, by a mean 1.6 to 1.9 eV a molecule (47% to 57% of the mean size). Their spread doesn't show this error, and how it's shared among the steps is unknown."], "members": [{"member": "Pt(111)", "rev-vdW-DF2": 0.11, "r²SCAN+rVV10": 0.01, "optB88-vdW": 0.18, "RPBE": 0.24}, {"member": "PtSi(011)", "rev-vdW-DF2": 0.16, "r²SCAN+rVV10": 0.14, "optB88-vdW": 0.15, "RPBE": 0.5}], "agreement": {"margin": 0.05, "all methods but RPBE": {"on_each_member's_sign": {"agree": 1, "disagree": 0, "too_close_to_tell": 1}, "on_each_pair's_order": {"agree": 0, "disagree": 0, "too_close_to_tell": 1}}, "all methods": {"on_each_member's_sign": {"agree": 1, "disagree": 0, "too_close_to_tell": 1}, "on_each_pair's_order": {"agree": 0, "disagree": 0, "too_close_to_tell": 1}}, "r²SCAN+rVV10 against rev-vdW-DF2": {"on_each_member's_sign": {"agree": 1, "disagree": 0, "too_close_to_tell": 1}, "on_each_pair's_order": {"agree": 0, "disagree": 0, "too_close_to_tell": 1}, "mean_difference": -0.06, "mean_absolute_difference_as_percent_of_the_mean_size": 44.4, "mean_absolute_difference_in_changes_between_members_as_percent_of_their_mean_size": null}, "optB88-vdW against rev-vdW-DF2": {"on_each_member's_sign": {"agree": 2, "disagree": 0}, "on_each_pair's_order": {"agree": 0, "disagree": 0, "too_close_to_tell": 1}, "mean_difference": 0.03, "mean_absolute_difference_as_percent_of_the_mean_size": 29.6, "mean_absolute_difference_in_changes_between_members_as_percent_of_their_mean_size": null}, "RPBE against rev-vdW-DF2": {"on_each_member's_sign": {"agree": 2, "disagree": 0}, "on_each_pair's_order": {"agree": 0, "disagree": 0, "too_close_to_tell": 1}, "mean_difference": 0.235, "mean_absolute_difference_as_percent_of_the_mean_size": 174.1, "mean_absolute_difference_in_changes_between_members_as_percent_of_their_mean_size": null}}}, {"quantity": "the barrier, as the rise from the reactants to the highest of them, the top and the products, in eV", "methods_and_checks": ["Plane-wave PAW DFT. rev-vdW-DF2 made the structures and vibrations, from starts that learned potentials proposed, and r²SCAN+rVV10, optB88-vdW and RPBE are single points on those structures. optB88-vdW is close kin to rev-vdW-DF2, so their agreement shows little, and RPBE has no dispersion, so it binds large fragments too weakly. A star marks what is adsorbed. Each fragment is alone in its cell on a clean face, where a film that grows is crowded and rough. Energies are electronic, with no zero-point energy unless they say so. Against 15 barriers of small molecules on Ru, Rh, Ir and NiAl, derived from measurements (three are those of functionals that match molecular beams, one of them RPBE), the mean absolute error was 0.41 eV (46% of the mean size) in rev-vdW-DF2, 0.50 (55%) in r²SCAN+rVV10, 0.35 (39%) in optB88-vdW and 0.16 (18%) in RPBE. On average rev-vdW-DF2 put the 7 from the gas 0.56 eV (77%) too low, the 5 splittings on the surface 0.29 eV (31%) too low and the 3 recombinations 0.28 eV (22%) too high. In rev-vdW-DF2, 29 differences between them of over 0.2 eV (0.87 on average) were 58% off, and 86% had the right sign. So rev-vdW-DF2 missed our pass mark (0.2 eV and 25%, with differences under 50% off and 85% right in sign). RPBE met it. Trends between faces are barely tested. No measured case had a halogen, a precursor or a large ligand, or was on Mo or a silicide. In all 26 whole reactions that were checked against tabulated enthalpies (of metal halides, carbonyls and RuO₄), all four methods put the way from the gaseous precursor to the film too far uphill, by a mean 1.6 to 1.9 eV a molecule (47% to 57% of the mean size). Their spread doesn't show this error, and how it's shared among the steps is unknown."], "members": [{"member": "Pt(111)", "rev-vdW-DF2": 0.38, "r²SCAN+rVV10": 0.36, "optB88-vdW": 0.42, "RPBE": 0.48}, {"member": "PtSi(011)", "rev-vdW-DF2": 0.22, "r²SCAN+rVV10": 0.2, "optB88-vdW": 0.24, "RPBE": 0.61}], "agreement": {"margin": 0.05, "all methods but RPBE": {"on_each_member's_sign": {"agree": 2, "disagree": 0}, "on_each_pair's_order": {"agree": 1, "disagree": 0}}, "all methods": {"on_each_member's_sign": {"agree": 2, "disagree": 0}, "on_each_pair's_order": {"agree": 0, "disagree": 1}}, "r²SCAN+rVV10 against rev-vdW-DF2": {"on_each_member's_sign": {"agree": 2, "disagree": 0}, "on_each_pair's_order": {"agree": 1, "disagree": 0}, "mean_difference": -0.02, "mean_absolute_difference_as_percent_of_the_mean_size": 6.7, "mean_absolute_difference_in_changes_between_members_as_percent_of_their_mean_size": 0.0}, "optB88-vdW against rev-vdW-DF2": {"on_each_member's_sign": {"agree": 2, "disagree": 0}, "on_each_pair's_order": {"agree": 1, "disagree": 0}, "mean_difference": 0.03, "mean_absolute_difference_as_percent_of_the_mean_size": 10.0, "mean_absolute_difference_in_changes_between_members_as_percent_of_their_mean_size": 12.5}, "RPBE against rev-vdW-DF2": {"on_each_member's_sign": {"agree": 2, "disagree": 0}, "on_each_pair's_order": {"agree": 0, "disagree": 1}, "mean_difference": 0.245, "mean_absolute_difference_as_percent_of_the_mean_size": 81.7, "mean_absolute_difference_in_changes_between_members_as_percent_of_their_mean_size": 181.3}}}]}